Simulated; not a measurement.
{"formula": "Ca2Mn2Ni15", "space_group": "R-3m", "property": "orbital make-up of the electronic states", "method": {"name": "r²SCAN, with Löwdin's projections of the states", "program": "our DFT code", "known_error": "In our tests on 61 crystals, our DFT code and VASP agreed within 0.05 eV on a centre and 1 point on a share nine times in ten, but another choice of orbitals often changes a share by 10 to 60% of itself, and typically moves a centre by 0.1 eV, or by 0.3 for an early metal's d and 0.7 for a metal's p."}, "notes": ["Our DFT code projects the states on free atoms' orbitals, made orthogonal by Löwdin's method, and our own script averages over energy, so counts and shares are approximate.", "A shell's centre is the mean energy of the middle 80% of its filled states, over all its element's atoms, and its marks are the means around their 10% and 90% points. Its count includes its share of the bonds, so a formally empty shell has one too.", "Energies are from the Fermi level, and states are counted down to −12 eV. A shell may have gaps between its marks, so its centre is a mean and needn't be a level. Weight in a distant band can pull a mark far out, and the centre too.", "Densities of states are of both spins, and are converged to about 5%, except beside narrow peaks and in dips. Those at the Fermi level are averaged over about 0.1 eV, so beside a steep edge they take in its tail.", "The rest of the states lies in shells that aren't named, such as most elements' outer s, or in no orbital, as between the atoms. Most metals' empty p shells aren't projected on, so their neighbours' counts and shares take in part of that weight.", "The empty d shell of Ca is projected on for the shares, and not for the counts.", "The d shell of Ca is wide enough to take in part of the neighbours' states, so its weight at the Fermi level can be too high.", "The remaining notes are on the crystal's structure and ground state.", "r²SCAN can give a metal moments that are too large, or that the real one lacks, and can choose the wrong order."], "values": {"filled_shells": {"Mn 3d": {"electrons_per_atom": 5.6, "centre_eV": -2.91, "lower_mark_eV": -4.7, "upper_mark_eV": -1.1}, "Ni 3d": {"electrons_per_atom": 8.9, "centre_eV": -2.07, "lower_mark_eV": -3.8, "upper_mark_eV": -0.6}}, "states_at_the_fermi_level_per_eV_per_atom": 0.94, "mean_states_per_eV_per_atom_in_ranges_from_the_fermi_level": {"−1.5 to 0 eV": 1.86, "−0.3 to 0 eV": 1.0, "0 to 0.3 eV": 0.78, "0 to 1.5 eV": 0.61}, "shares_at_the_fermi_level_percent": {"Ni 3d": 84, "Mn 3d": 3, "Ca 3d": 2, "the rest": 11}, "states_at_the_fermi_level_per_eV_per_atom_of_its_element": {"Ca 3d": 0.17, "Mn 3d": 0.27, "Ni 3d": 1.0}}, "structure": {"cell": {"a": 8.308, "c": 12.095}, "sites": [["Ca", "6c", 0, 0, 0.3494], ["Mn", "6c", 0, 0, 0.1044], ["Ni", "9d", 0.5, 0, 0.5], ["Ni", "18f", 0.2921, 0, 0], ["Ni", "18h", 0.1651, 0.8349, 0.1787]], "relaxed_in": "r²SCAN", "starting_structure": "a calculated one from the Alexandria database"}, "ground_state": {"method": "r²SCAN", "program": "our DFT code", "energy_above_hull_meV_per_atom": 34, "magnetic_order": "ferromagnetic"}, "notes_on_the_results": {"notes": ["Within 1.5 eV of the Fermi level the density of states, per eV and atom and averaged over about 0.1 eV, is highest (2.73) at −1.15 eV. Within 1.5 eV of the Fermi level it is lowest (0.46) at +0.85 eV."]}, "run_times": {"this_property": ["Our DFT code, r²SCAN single point with density of states, 2 runs (19 atoms, 6×6×6 k-mesh, 11×11×11 k-mesh for the density of states, spin-polarised): 2.6 to 3.6 min each on 16 vCPUs (Intel Xeon).", "Of these, the runs added for the analysis of the shells (methods run: r²SCAN) used 58 vCPU-minutes.", "Of these, the runs added for the analysis of the Fermi level (methods run: r²SCAN) used 42 vCPU-minutes.", "A calculation may also rest on runs that weren't added for it."]}}